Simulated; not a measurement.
{"formula": "V4InGeN2", "space_group": "P-6m2", "property": "magnetic ground state among collinear orders", "method": {"name": "r²SCAN", "program": "dft", "known_error": "On metals of V to Ni other than oxides and halides in our tests, it told rightly whether a magnet has a net moment or is an antiferromagnet in 82 of 96, made strong magnets' net moments 14% too large on average, and gave moments to 13 of 22 that have no magnetic order. Its competing phases and elements may have used any of our builds. Put on one zero, their energies agreed within 0.13 meV per atom in nine of ten, but about one magnetic run in fifty ended in another state."}, "notes": ["The moments are spins alone, and a site's is that within a sphere whose radius is about 0.4 of its atom's shortest bond.", "A label such as V1 counts that element's sites, in the structure's order.", "The polarisation is averaged over about 0.1 eV.", "Moments that are too large can reverse the polarisation's sign, as they do in iron.", "In our tests r²SCAN made most magnetic metals' net moments too large, a few by over half. A weak moment can be several times too large, and even a large one may not be real."], "caution": "Some of these results are doubtful; see the notes after them.", "values": {"magnetic_order": "ferrimagnetic", "kind_of_order_is_decided_in_this_method": true, "net_moment_μB_per_formula_unit": 0.43, "magnetisation_T": 0.049, "site_moments_μB": {"V1": -0.98, "V2": 1.13, "In": -0.05, "Ge": 0.05}, "spin_polarisation_at_fermi_level_percent": 1, "list_of_orders": [{"order": "the ground state's order (spins opposed in all of the V1–V2 pairs at 2.68 Å, none of the V2–V2 pairs at 3.04 Å, none of the V1–V1 pairs at 4.00 Å, all of the V1–V2 pairs at 4.05 Å and none of the V2–V2 pairs at 4.69 Å)", "energy_meV_per_magnetic_atom": 0}, {"order": "spins opposed in all of the V1–V2 pairs at 2.68 Å, none of the V2–V2 pairs at 3.04 Å, none of the V1–V1 pairs at 4.00 Å, all of the V1–V2 pairs at 4.05 Å and all of the V2–V2 pairs at 4.69 Å", "energy_meV_per_magnetic_atom": 4.9}, {"order": "spins opposed in all of the V1–V2 pairs at 2.68 Å, none of the V2–V2 pairs at 3.04 Å, all of the V1–V1 pairs at 4.00 Å, all of the V1–V2 pairs at 4.05 Å and none of the V2–V2 pairs at 4.69 Å", "energy_meV_per_magnetic_atom": 16.5}]}, "structure": {"cell": {"a": 3.036, "c": 12.754}, "sites": [["V", "2g", 0, 0, 0.3432], ["V", "2h", "1/3", "2/3", 0.1838], ["In", "1a", 0, 0, 0], ["Ge", "1d", "1/3", "2/3", 0.5], ["N", "2i", "2/3", "1/3", 0.2621]], "relaxed_in": "r²SCAN", "starting_structure": "a calculated one from the Open Quantum Materials Database"}, "ground_state": {"method": "r²SCAN", "program": "dft", "energy_above_hull_meV_per_atom": 82}, "notes_on_the_results": {"notes": ["By their coarse meshes of k-points, the list's energies can be several meV off.", "Spins are opposed in all of the V1–V2 pairs at 2.68 Å and in none of the V1–V1 pairs at 3.04 Å. The pairs that N bridges at over 140° are V–N–V at 4.05 Å (179°), all opposed.", "This is the lowest state found from 15 collinear starts. The list's distances and energies, per V, are from rougher runs with fewer k-points, on the structure relaxed from parallel spins. Some spins of a parallel start turned over by themselves, so there is no relaxed parallel state to compare with. The list leaves out further states, from +28 up."]}}